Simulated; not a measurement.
{"formula": "Cs2NaBiCl6", "space_group": "Fm-3m", "property": "relaxed structure and ground state", "method": {"name": "r²SCANh", "program": "dft", "in_general": "The crystal is relaxed with density functional theory in a plane-wave PAW code, using r²SCANh, a hybrid of r²SCAN with a tenth of exact exchange, with spin. DFT starts from a learned potential's guess (PET-MAD or PET-OMat) where that lies near the starting structure, and from the starting structure too where the guess goes far. A few collinear magnetic orders are tried wherever a moment survives, and the relaxation keeps the starting symmetry unless such an order lowers it. All this is at 0 K, for perfectly ordered crystals, without zero-point energy, spin–orbit coupling, a Hubbard U or long-range dispersion forces. Here r²SCAN relaxes each crystal first and searches its magnetic orders. r²SCANh then relaxes it again on a coarser k-mesh, and its energy is corrected to the usual mesh by the change that r²SCAN shows between the two. That leaves an error of about 2 meV per atom in an insulator, and up to 20 in a metal. Where both functionals give a crystal no moments and a gap of over 0.15 eV, and r²SCAN shows that the coarser mesh displaces its structure, that is corrected in the same way.", "caveats": ["Spin–orbit coupling, which is left out, may narrow this gap. In our tests on 266 insulators with bismuth, pooled over methods from PBE and r²SCAN to hybrids and G₀W₀, it took 0.45 eV off the gap in the median, and up to 1.7."]}, "structure": {"cell": {"a": 10.875}, "sites": [["Cs", "8c", 0.25, 0.25, 0.25], ["Na", "4a", 0, 0, 0], ["Bi", "4b", 0.5, 0.5, 0.5], ["Cl", "24e", 0.252, 0, 0]], "relaxed_in": "r²SCANh", "starting_structure": "a measured one from the Crystallography Open Database", "before_relaxation": {"space_group": "Fm-3m", "cell": {"a": 10.843}, "sites": [["Cs", "8c", 0.25, 0.25, 0.25], ["Na", "4a", 0, 0, 0], ["Bi", "4b", 0.5, 0.5, 0.5], ["Cl", "24e", 0.2523, 0, 0]]}}, "values": {"volume_Å3_per_atom": 32.15, "density_g_per_cm3": 3.67, "formation_energy_eV_per_atom": -1.875, "band_gap_eV": 4.78, "least_direct_gap_eV": 4.95, "magnetic_order": "none"}, "measured": ["Measured at 298 K: a = 10.843 Å (Majher et al., Chemistry of Materials, 2019; COD 4002957). The relaxed volume is 0.9% larger. In the measured cell, the relaxed fractional coordinates put every atom within 0.01 Å of its measured place."], "notes_on_the_results": {"notes": ["Relaxed Cs₂NaBiCl₆: space group Fm-3m, 10 atoms in the primitive cell, 32.15 Å³ per atom, 3.67 g/cm³", "Neighbours: Cs has 12 Cl at 3.84 Å [CsCl₁₂ cuboctahedron]. Na has 6 Cl at 2.74 Å [NaCl₆ octahedron]. Bi has 6 Cl at 2.70 Å [BiCl₆ octahedron]. Cl has 1 Bi at 2.70 Å, 1 Na at 2.74 Å and 4 Cs at 3.84 Å.", "Formation energy: −1.875 eV per atom, from bcc Cs (space group Im-3m), bcc Na (space group Im-3m), rhombohedral Bi (space group R-3m) and Cl₂ molecules.", "Magnetism: no moments.", "r²SCAN had relaxed the crystal to 32.23 Å³ per atom.", "Band gap (r²SCANh): 4.78 eV, indirect, from W to L. The least direct gap is 4.95 eV, at L. Spin–orbit coupling, which is left out, may narrow this gap. In our tests on 266 insulators with bismuth, pooled over methods from PBE and r²SCAN to hybrids and G₀W₀, it took 0.45 eV off the gap in the median, and up to 1.7. On this structure r²SCAN's gap is 4.20 eV, and its least direct gap is 4.36 eV."]}, "run_times": {"this_calculation": ["r²SCAN single point, 4 runs (10 atoms): from 4 s (2×2×2 k-mesh) to 7 s (5×5×5 k-mesh) on 4 vCPUs (AMD EPYC), summing to 21 s.", "r²SCAN relaxation (10 atoms, 3×3×3 k-mesh, 4 steps): 12 s on 4 vCPUs (AMD EPYC).", "r²SCANh relaxation (10 atoms, 2×2×2 k-mesh, 3 steps): 13 s on 16 vCPUs (Intel Xeon).", "r²SCAN single point with band energies, 2 runs (10 atoms, 3×3×3 k-mesh): 5 s (bands at 13 k-points) and 6 s (bands at 22 k-points) on 4 vCPUs (AMD EPYC).", "r²SCANh single point with band energies (10 atoms, 16 k-points, bands at 2 k-points): 13 s on 16 vCPUs (Intel Xeon).", "Together these used 9.9 vCPU-minutes."]}}